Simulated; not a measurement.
{"formula": "Y2Pd14B5", "space_group": "I4_1/amd", "property": "electric field gradients and quadrupole couplings", "method": {"name": "r²SCAN", "program": "our DFT code", "known_error": "In our tests on 74 crystals, 83 quadrupole couplings of various elements lay typically 10% from the measured ones, and within 25% four times in five, though small ones can be far off."}, "notes": ["The gradients are for atoms at rest. Vzz is the tensor's principal value of largest size. A coupling is the size of eQVzz/h, for the isotope's tabulated quadrupole moment Q (Stone, IAEA, INDC(NDS)-0833, 2021). A site's number counts its element's sites in the structure's order."], "caution": "Some of these results are doubtful; see the notes after them.", "values": {"sites": {"Y": {"Vzz_1e21_V_per_m2": -3.68, "asymmetry": 0.31}, "Pd1": {"Vzz_1e21_V_per_m2": 3.87, "asymmetry": 0.24, "isotope": "105Pd", "quadrupole_coupling_size_MHz": 61.8, "highest_NQR_line_MHz": 18.3}, "Pd2": {"Vzz_1e21_V_per_m2": -6.08, "asymmetry": 0.56, "isotope": "105Pd", "quadrupole_coupling_size_MHz": 97.0, "highest_NQR_line_MHz": 27.6}, "Pd3": {"Vzz_1e21_V_per_m2": 8.6, "asymmetry": 0.03, "isotope": "105Pd", "quadrupole_coupling_size_MHz": 137, "highest_NQR_line_MHz": 41.1}, "Pd4": {"Vzz_1e21_V_per_m2": -10.3, "asymmetry": 0.7, "isotope": "105Pd", "quadrupole_coupling_size_MHz": 165, "highest_NQR_line_MHz": 45.7}, "B1": {"Vzz_1e21_V_per_m2": 2.04, "asymmetry": 0.0, "Vzz_axis": "along c", "isotope": "11B", "quadrupole_coupling_size_MHz": 2.0, "highest_NQR_line_MHz": 1.0}, "B2": {"Vzz_1e21_V_per_m2": 0.65, "asymmetry": 0.19, "Vzz_axis": "at 67° to its shortest bond (to Pd)", "isotope": "11B", "quadrupole_coupling_size_MHz": 0.643, "highest_NQR_line_MHz": 0.323}}}, "structure": {"origin_choice": 2, "cell": {"a": 8.235, "c": 17.052}, "sites": [["Y", "8e", 0, 0.25, 0.1592], ["Pd", "8c", 0, 0, 0], ["Pd", "16g", 0.187, 0.437, 0.875], ["Pd", "16h", 0, 0.037, 0.7305], ["Pd", "16h", 0, 0.0813, 0.4325], ["B", "4a", 0, 0.75, 0.125], ["B", "16f", 0.2894, 0, 0]], "relaxed_in": "r²SCAN", "starting_structure": "a measured one from the Crystallography Open Database"}, "ground_state": {"method": "r²SCAN", "program": "our DFT code", "energy_above_hull_meV_per_atom": 51, "magnetic_order": "none"}, "notes_on_the_results": {"notes": ["By Löwdin's projections, B1's p orbital along the axis of Vzz holds 0.61 electrons, and the two across it 0.88 each on average; B2's p orbital along the axis of Vzz holds 0.78 electrons, and the two across it 0.88 each on average. These counts move charge from anions to cations, so they compare only between sites with like neighbours, and to about 0.03 electron. In our tests such counts followed large changes of a gradient, but not always those of about 10%.", "The gradient at Pd1, Pd2, Pd3 and Pd4 is what is left of large parts that cancel. In our repeats of gradients over 0.3 × 10²¹ V/m² that passed our other checks, our DFT code's and VASP's sizes differed by over a quarter at 3 of 36 sites of Pd and 12 of 55 of Pt.", "At Y, Pd1, Pd2, Pd3 and Pd4, a coarser mesh of k-points may change the gradient by up to a quarter, or by 0.04 × 10²¹ V/m² where it is small."]}, "run_times": {"this_property": ["Our DFT code, r²SCAN single point with electric field gradients, 2 runs (42 atoms): 21 s (5×5×5 k-mesh) and 37 s (200 k-points) on 16 vCPUs (AMD EPYC).", "Our DFT code, r²SCAN single point (42 atoms, 147 k-points): 45 s on 16 vCPUs (AMD EPYC).", "Together these used 27 vCPU-minutes."]}}